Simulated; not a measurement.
{"formula": "ZrAgZnIn", "space_group": "Pmmm", "property": "relaxed structure and formation energy", "method": {"name": "r²SCAN", "program": "dft", "known_error": "On alloys and other crystals with few anions or none in our tests, it missed measured formation enthalpies by 0.05 eV per atom and volumes by 1.5% on average. Its competing phases and elements may have used any of our builds. Put on one zero, their energies agreed within 0.13 meV per atom in nine of ten, but about one magnetic run in fifty ended in another state."}, "notes": ["A learned potential took the relaxation's first steps, and DFT finished it. No distortion of lower symmetry was looked for, except any that an order of spins or orbitals brings, so the crystal may be unstable against one.", "The hull is built from a list of measured and predicted phases of these elements, in the same method. Most of those were relaxed by a learned potential and then loosely by DFT, which in a few left the potential's cell as it was.", "In our tests the cohesive energies of 22 transition metals missed by 0.4 eV per atom on average, and a compound carries its elements' errors in proportion.", "The states at the Fermi level are averaged over about 0.1 eV.", "Our list of phases has no other structure of this formula, so none was compared."], "values": {"formation_energy_eV_per_atom": -0.209, "energy_above_hull_meV_per_atom": 90, "cohesive_energy_eV_per_atom": 3.32, "band_gap_eV": 0.0, "states_at_fermi_level_per_eV_per_atom": 0.64, "unenhanced_sommerfeld_coefficient_mJ_per_K2_per_mol_of_atoms": 1.51, "density_g_per_cm3": 8.25, "volume_Å3_per_atom": 19.09, "magnetic_order": "none", "dimensions_of_bonding": 3, "is_polar": false, "nearest_neighbours_Å": {"Ag–In": 2.97, "Zr–Zn": 2.97}, "neighbours": {"Zr": "4 Zn at 2.97 Å, 4 In at 2.99 Å and 4 Ag at 3.05 Å [cuboctahedron]", "Ag": "4 In at 2.97 Å, 4 Zn at 2.99 Å and 4 Zr at 3.05 Å [cuboctahedron]", "Zn": "4 Zr at 2.97 Å, 4 Ag at 2.99 Å and 4 In at 3.05 Å [cuboctahedron]", "In": "4 Ag at 2.97 Å, 4 Zr at 2.99 Å and 4 Zn at 3.05 Å [cuboctahedron]"}, "lowest_mixture_of_other_formulas": [{"formula": "ZrAgIn2", "space_group": "P4/mmm", "share_of_atoms": 0.5, "formation_energy_eV_per_atom": -0.317, "structure_is_from": "Alexandria"}, {"formula": "ZrZn2", "space_group": "Fd-3m", "share_of_atoms": 0.375, "formation_energy_eV_per_atom": -0.374, "structure_is_from": "the Materials Project"}, {"formula": "Ag", "share_of_atoms": 0.125}], "energy_above_that_mixture_meV_per_atom": 90}, "structure": {"cell": {"a": 4.111, "b": 4.277, "c": 4.343}, "sites": [["Zr", "1a", 0, 0, 0], ["Ag", "1g", 0, 0.5, 0.5], ["Zn", "1f", 0.5, 0.5, 0], ["In", "1d", 0.5, 0, 0.5]], "relaxed_in": "r²SCAN", "before_relaxation": {"source": "a calculated one from the Alexandria database", "space_group": "Pmmm", "cell": {"a": 4.071, "b": 4.357, "c": 4.409}, "sites": [["Zr", "1a", 0, 0, 0], ["Ag", "1g", 0, 0.5, 0.5], ["Zn", "1f", 0.5, 0.5, 0], ["In", "1d", 0.5, 0, 0.5]]}}, "notes_on_the_results": {"notes": ["The formation energy is relative to ω-Zr (lower in r²SCAN than its usual form), fcc Ag, hcp Zn and tetragonal In.", "No lower state came from starting with parallel or opposed spins."]}, "run_times": {"relaxation_and_ground_state": ["The learned potential PET-MAD, first guess at the structure, which DFT may not use (4 atoms): 12 s on 4 vCPUs (AMD EPYC).", "r²SCAN single point, 10 runs: from 5 s (4 atoms, 384 k-points, light settings) to 25 s (8 atoms, 6×6×6 k-mesh, spin-polarised, light settings) on 4 vCPUs, summing to 1.9 min.", "r²SCAN relaxation (4 atoms, 490 k-points, 5 steps): 12 s on 4 vCPUs (AMD EPYC).", "r²SCAN relaxation (4 atoms, 2,662 k-points, 5 steps): 17 s on 16 vCPUs (AMD EPYC).", "r²SCAN single point with band energies (4 atoms, 588 k-points, bands at 452 k-points): 12 s on 4 vCPUs (AMD EPYC).", "Together these used 15 vCPU-minutes."]}}